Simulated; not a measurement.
{"material": "amorphous Ti₇₈Hf₂₂ oxide", "nominal_atomic_percent": {"Hf": 7.33, "O": 66.67, "Ti": 26.0}, "how_its_cells_were_made": "The learned potential PET-MAD-S 1.6 cooled 6 melts of about 100 atoms (starting temperature 2900 to 3300 K) at 65 to 72 K/ps, with its pressure corrected to DFT's, to 45% of their starting temperature, and then to 300 K in a few ps. VASP, in r²SCAN+rVV10 without spin, then relaxed each glass's atoms and volume at 0 K. Springs kept the hot anions from pairing. So fast a quench leaves more disorder than a real glass has, and the composition may really crystallise or unmix.", "cell": "Number 5 of 6. One cell's values scatter about the glass's.", "atoms_in_the_cell": {"Hf": 8, "O": 68, "Ti": 26}, "structure": {"method": "A learned potential's quench, last relaxed in r²SCAN+rVV10 by our DFT code.", "cubic_cell_side_angstrom": 10.524, "positions_angstrom": {"Hf": [[0.08, 5.83, 2.24], [1.51, 0.89, 4.57], [9.61, 3.88, 4.78], [7.93, 0.33, 10.07], [6.11, 4.83, 5.16], [5.55, 9.37, 2.56], [2.49, 2.22, 9.55], [10.52, 8.67, 10.13]], "O": [[3.27, 4.71, 3.14], [6.41, 10.51, 0.99], [8.86, 5.89, 5.22], [5.84, 0.5, 4.37], [6.89, 4.02, 6.92], [0.49, 7.59, 1.28], [8.79, 7.88, 7.07], [3.4, 0.76, 5.54], [8.7, 2.03, 0.81], [7.1, 9.68, 8.63], [2.05, 8.19, 9.68], [5.28, 9.29, 6.59], [2.61, 4.25, 6.16], [3.64, 8.67, 1.42], [0.12, 0.75, 3.01], [4.29, 0.49, 2.34], [8.02, 10.16, 5.95], [6.69, 7.51, 5.51], [0.71, 4.98, 4.03], [2.78, 2.24, 3.6], [1.6, 7.14, 3.39], [9.81, 8.49, 4.18], [6.33, 7.85, 1.33], [0.73, 2.68, 4.94], [1.26, 9.93, 0.94], [0.37, 9.18, 8.15], [0.76, 7.22, 6.35], [4.61, 8.21, 3.9], [2.26, 4.2, 8.96], [9.76, 5.24, 0.48], [8.73, 6.53, 2.58], [2.8, 8.37, 5.9], [6.44, 7.21, 8.11], [4.03, 2.01, 8.1], [8.75, 1.48, 8.31], [9.05, 10.09, 1.5], [7.43, 3.61, 9.23], [9.51, 3.68, 2.69], [5.84, 2.42, 2.37], [3.87, 3.01, 0.53], [4.97, 3.28, 4.83], [6.47, 6.0, 3.51], [8.17, 1.18, 3.62], [6.15, 1.62, 9.75], [1.68, 5.2, 0.9], [8.49, 5.48, 8.1], [3.61, 0.63, 10.33], [0.43, 0.02, 5.99], [10.04, 3.62, 9.23], [4.8, 5.66, 1.14], [5.01, 4.46, 8.48], [10.15, 4.37, 6.75], [10.02, 0.16, 9.87], [8.77, 2.38, 6.02], [7.01, 6.12, 10.24], [1.2, 1.48, 8.2], [3.01, 6.68, 7.96], [5.0, 8.6, 9.7], [0.26, 6.54, 8.82], [3.12, 9.79, 8.06], [1.13, 2.21, 0.53], [4.65, 5.92, 6.06], [7.35, 4.25, 1.37], [6.07, 1.39, 6.89], [8.51, 8.49, 10.18], [1.89, 9.57, 3.67], [7.43, 8.99, 3.41], [7.54, 3.61, 4.25]], "Ti": [[4.26, 0.33, 7.01], [4.66, 7.81, 5.59], [0.68, 5.04, 9.7], [7.79, 2.84, 2.62], [8.66, 3.76, 0.09], [5.06, 1.42, 0.88], [5.8, 2.64, 8.24], [9.72, 6.33, 6.98], [3.4, 4.6, 1.38], [8.81, 3.39, 7.68], [9.0, 10.05, 3.26], [1.97, 8.59, 2.08], [6.5, 6.01, 1.65], [6.74, 8.0, 9.92], [8.11, 7.3, 4.11], [2.19, 3.89, 4.45], [4.65, 1.78, 3.81], [7.2, 8.74, 6.98], [7.35, 1.15, 5.44], [3.44, 5.04, 7.55], [0.09, 0.91, 1.15], [3.46, 9.31, 10.05], [1.97, 8.19, 7.68], [10.38, 0.46, 7.75], [1.14, 8.17, 4.78], [6.72, 5.46, 8.53]]}}, "density": {"method": "The volume that VASP's r²SCAN+rVV10 gave after the learned potential's quench.", "known_error": "It was 4% from the measured density (root mean square) in 45 oxide glasses and dense films.", "g_per_cm3": 5.36}, "thermal_conductivity": {"method": "Calculated by the harmonic theory of Allen and Feldman, in r²SCAN+rVV10 without spin, by our plane-wave PAW DFT code. That relaxed the cell's atoms again at its volume, to 0.003 eV/Å, and found its force constants by perturbation theory, at 500 eV and Γ. They were interpolated to 4×4×4 wavevectors, with the long-ranged forces of the Born charges. A mode's diffusivity sums its couplings to the others by the heat flux, and we gave that sum's delta function a Gaussian's standard deviation of 1.2 meV, which is four spacings of the lower half of the modes. The modes have Bose–Einstein statistics, and the structure is frozen at every temperature. Anharmonicity, the long free paths of sound waves, any electrons' heat and a film's interfaces are left out.", "known_error": "It usually reads low, and it failed its check on films. For about 55 bulk oxide glasses at room temperature, it gave a median 0.8 of the measured value, and 0.65 to 1.1 for eight in ten. About a quarter of those were measured as diffusivities, which we multiplied by our own heat capacities. For 19 oxide and nitride films the median was 0.8 too, but that range was 0.5 to 1.6, and it predicted the changes between one laboratory's films no better than assuming none. In–Zn and In–Ga–Zn oxides read 0.45 to 0.75, and no oxide of Hf or Zr could be checked. Other temperatures are nearly unchecked, and the cold values can be much lower still, as Si₃N₄'s was at 100 K.", "at_300_k_w_per_m_k": 1.07, "along_x_y_and_z_at_300_k_w_per_m_k": [1.04, 1.03, 1.13], "by_temperature_w_per_m_k": {"100 K": 0.436, "150 K": 0.668, "200 K": 0.844, "250 K": 0.972, "300 K": 1.07, "400 K": 1.18, "500 K": 1.25, "600 K": 1.29}}, "dielectric_response": {"method": "Perturbation theory in r²SCAN+rVV10 by our DFT code, on a shifted 2×2×2 mesh, with the ions' part from the harmonic modes at Γ. One soft mode can dominate that part in a cell.", "known_error": "These weren't themselves checked against measurements. In 356 oxide cells both constants were a median 2% above those of a method in VASP, whose static constant erred by about 25% against measured oxides. That one was 1.6 to 1.8 times too high for five of nine films with much La or Zr, and only 0.4 to 0.6 of the four highest measured constants, those of Nb₂O₅, SrTa₂O₆, LaLuO₃ and a bismuth borate.", "electronic_dielectric_constant": 5.37, "static_dielectric_constant": 28.9, "mean_born_charges_e": {"Hf": 5.6, "O": -2.65, "Ti": 5.21}}, "run_times": ["r²SCAN+rVV10 relaxation, perturbation theory with a field and Allen–Feldman sums in our DFT code (102 atoms): 671 s on 16 vCPUs (AMD EPYC)."]}